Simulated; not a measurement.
{"formula": "Y2RhSn", "space_group": "P4/mmm", "property": "relaxed structure and formation energy", "method": {"name": "r²SCAN", "program": "dft", "known_error": "On alloys and other crystals with few anions or none in our tests, it missed measured formation enthalpies by 0.05 eV per atom and volumes by 1.5% on average. Its competing phases and elements may have used any of our builds. Put on one zero, their energies agreed within 0.13 meV per atom in nine of ten, but about one magnetic run in fifty ended in another state."}, "notes": ["A learned potential took the relaxation's first steps, and DFT finished it. No distortion of lower symmetry was looked for, except any that an order of spins or orbitals brings, so the crystal may be unstable against one.", "The values with spin–orbit coupling rest on a further run, with no atom moved. All the others leave it out.", "The hull is built from a list of measured and predicted phases of these elements, in the same method. Most of those were relaxed by a learned potential and then loosely by DFT, which in a few left the potential's cell as it was.", "In our tests the cohesive energies of 22 transition metals missed by 0.4 eV per atom on average, and a compound carries its elements' errors in proportion.", "The states at the Fermi level are averaged over about 0.1 eV.", "The formation energy is relative to hcp Y (ferromagnetic in r²SCAN, unlike the real metal; the moments lower that metal by about 40 meV per Y atom), fcc Rh and grey Sn.", "Our list of phases has no other structure of this formula, so none was compared.", "r²SCAN puts grey tin, the reference for Sn, about 0.1 eV per atom too far below white tin, the metal (against the real difference in Mehl et al., arXiv:2010.07168). So a metal's formation energy can be about 0.1 eV too high for each Sn atom, as our fit to measured intermetallics also finds, with a wide scatter. That changes its energy above the hull only where elemental Sn is a competing phase."], "values": {"formation_energy_eV_per_atom": -0.79, "energy_above_hull_meV_per_atom": 107, "cohesive_energy_eV_per_atom": 5.03, "band_gap_eV": 0.0, "states_at_fermi_level_per_eV_per_atom": 0.54, "unenhanced_sommerfeld_coefficient_mJ_per_K2_per_mol_of_atoms": 1.27, "density_g_per_cm3": 7.11, "volume_Å3_per_atom": 23.32, "magnetic_order": "none", "formation_energy_with_spin_orbit_eV_per_atom": -0.789, "band_gap_with_spin_orbit_eV": 0.0, "states_at_fermi_level_with_spin_orbit_per_eV_per_atom": 0.54, "dimensions_of_bonding": 3, "is_polar": false, "nearest_neighbours_Å": {"Y–Rh": 2.97, "Y–Sn": 3.31}, "neighbours": {"Y": "4 Rh at 2.97 Å, 4 Sn at 3.31 Å and 5 Y (1 at 3.39 and 4 at 3.44 Å)", "Rh": "8 Y at 2.97 Å and 4 Rh at 3.44 Å", "Sn": "8 Y at 3.31 Å and 4 Sn at 3.44 Å"}, "shortest_distances_of_other_pairs_Å": {"Rh–Sn": 3.94}, "lowest_mixture_of_other_formulas": [{"formula": "Y3RhSn2", "space_group": "Pnma", "share_of_atoms": 0.75, "formation_energy_eV_per_atom": -0.905, "structure_is_from": "Alexandria"}, {"formula": "YRh", "space_group": "Pm-3m", "share_of_atoms": 0.25, "formation_energy_eV_per_atom": -0.874, "structure_is_from": "the Materials Project"}], "energy_above_that_mixture_meV_per_atom": 107}, "structure": {"cell": {"a": 3.441, "c": 7.878}, "sites": [["Y", "2g", 0, 0, 0.2153], ["Rh", "1c", 0.5, 0.5, 0], ["Sn", "1d", 0.5, 0.5, 0.5]], "relaxed_in": "r²SCAN", "before_relaxation": {"source": "a calculated one from the Alexandria database", "space_group": "P4/mmm", "cell": {"a": 3.462, "c": 7.894}, "sites": [["Y", "2g", 0, 0, 0.215], ["Rh", "1c", 0.5, 0.5, 0], ["Sn", "1d", 0.5, 0.5, 0.5]]}}, "notes_on_the_results": {"notes": ["No lower state came from starting with parallel or opposed spins."]}, "run_times": {"relaxation_and_ground_state": ["The learned potential PET-MAD, first guess at the structure, which DFT may not use (4 atoms): 10 s on 4 vCPUs (Intel Xeon).", "r²SCAN single point, 10 runs: from 5 s (4 atoms, 384 k-points, light settings) to 22 s (8 atoms, 200 k-points, spin-polarised, light settings) on 4 vCPUs, summing to 1.9 min.", "r²SCAN relaxation (4 atoms, 384 k-points, 7 steps): 11 s on 4 vCPUs (Intel Xeon).", "r²SCAN relaxation (4 atoms, 2,250 k-points, 6 steps): 17 s on 16 vCPUs (Intel Xeon).", "r²SCAN single point with band energies (4 atoms, 486 k-points, bands at 234 k-points): 14 s on 4 vCPUs (Intel Xeon).", "r²SCAN single point with density of states (4 atoms, 1,600 k-points): 15 s on 4 vCPUs (Intel Xeon).", "r²SCAN+SOC single point with density of states (4 atoms, 1,600 k-points): 22 s on 16 vCPUs (Intel Xeon).", "Together these used 21 vCPU-minutes."]}}